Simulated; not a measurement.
{"formula": "CaSnSe2", "space_group": "P4/nmm", "property": "relaxed structure and formation energy", "method": {"name": "r²SCAN+rVV10", "program": "dft"}, "notes": ["A learned potential took the relaxation's first steps, and DFT finished it. No distortion of lower symmetry was looked for, except any that an order of spins or orbitals brings, so the crystal may be unstable against one.", "The values with spin–orbit coupling rest on a further run, with no atom moved. All the others leave it out.", "The hull is built from a list of measured and predicted phases of these elements, in the same method. Most of those were relaxed by a learned potential and then loosely by DFT, which in a few left the potential's cell as it was.", "A label such as Se1 counts that element's sites, in the structure's order.", "The formation energy is relative to fcc Ca, grey Sn and trigonal Se."], "caution": "Some of these results are doubtful; see the notes after them.", "values": {"formation_energy_eV_per_atom": -1.367, "energy_above_hull_meV_per_atom": 40, "cohesive_energy_eV_per_atom": 4.14, "band_gap_eV": 0.45, "gap_is_direct": false, "least_direct_gap_eV": 0.46, "density_g_per_cm3": 4.96, "volume_Å3_per_atom": 26.53, "magnetic_order": "none", "formation_energy_with_spin_orbit_eV_per_atom": -1.361, "band_gap_with_spin_orbit_eV": 0.39, "least_direct_gap_with_spin_orbit_eV": 0.41, "dimensions_of_bonding": 3, "is_polar": false, "nearest_neighbours_Å": {"Ca–Se": 2.94, "Sn–Se": 2.98}, "neighbours": {"Ca": "6 Se (1 at 2.94, 1 at 2.97 and 4 at 2.98 Å) [CaSe₆ octahedron]", "Sn": "6 Se (5 at 2.98 and 1 at 3.08 Å) [SnSe₆ octahedron]", "Se1": "1 Ca at 2.94 Å and 5 Sn (4 at 2.98 and 1 at 3.08 Å)", "Se2": "5 Ca (1 at 2.97 and 4 at 2.98 Å) and 1 Sn at 2.98 Å"}, "lowest_mixture_of_other_formulas": [{"formula": "CaSe", "space_group": "Fm-3m", "share_of_atoms": 0.5, "formation_energy_eV_per_atom": -2.337, "structure_is_from": "the Materials Project"}, {"formula": "SnSe", "space_group": "Pnma", "share_of_atoms": 0.5, "formation_energy_eV_per_atom": -0.478, "structure_is_from": "the Materials Project"}], "energy_above_that_mixture_meV_per_atom": 40}, "structure": {"origin_choice": 2, "cell": {"a": 4.209, "c": 11.978}, "sites": [["Ca", "2c", 0.25, 0.25, 0.1247], ["Sn", "2c", 0.25, 0.25, 0.6275], ["Se", "2c", 0.25, 0.25, 0.3702], ["Se", "2c", 0.25, 0.25, 0.8766]], "relaxed_in": "r²SCAN+rVV10", "before_relaxation": {"source": "a calculated one from the Open Quantum Materials Database", "space_group": "P2_1/m", "cell": {"a": 4.246, "b": 4.246, "c": 12.094, "beta": 90.53}, "sites": [["Ca", "2e", 0.2448, 0.25, 0.375], ["Sn", "2e", 0.2503, 0.25, 0.8711], ["Se", "2e", 0.2385, 0.25, 0.1302], ["Se", "2e", 0.2544, 0.25, 0.6228]]}}, "notes_on_the_results": {"notes": ["With a gap as narrow as this crystal's, r²SCAN+rVV10 can put the wrong valley lowest, as it does in Ge.", "The crystal's relaxation began in space group P2_1/m with 8 atoms in the primitive cell, and ended within 0.03 Å of the higher symmetry of space group P4/nmm.", "Through its 6 Se, Ca shares edges with 8 Ca and 4 Sn, and corners with 4 Ca (Ca–Se–Ca 179°) and 2 Sn. Through its 6 Se, Sn shares edges with 4 Ca and 8 Sn, and corners with 2 Ca and 4 Sn (Sn–Se–Sn 179°).", "Another structure of this formula, one from Alexandria in space group P4/mmm, lies 16 meV per atom below the crystal. That structure has a formation energy of −1.383 eV per atom and 26.5 Å³ per atom, and is listed with 4 atoms in its primitive cell. On its own mesh of k-points, that structure's gap is 0.8 eV in r²SCAN+rVV10 (a full calculation, which looks between those k-points, may find it up to 1 eV narrower, or closed).", "No moments survive from a start with parallel spins.", "The band gap is indirect, from a point near k = (0.47, 0, 0.5) to a point near k = (0.46, 0, 0). The least direct gap lies at a point near k = (0.46, 0, 0). Here k is in the reciprocal axes of the conventional cell.", "In r²SCAN+rVV10, a gap as narrow as this crystal's is often half the real one, or less."], "on_the_method": {"known_error": "On compounds with a large volume per atom in our tests, it missed measured formation enthalpies by 0.06 eV per atom and volumes by 1.7% on average. Its competing phases and elements may have used any of our builds. Put on one zero, their energies agreed within 0.13 meV per atom in nine of ten, but about one magnetic run in fifty ended in another state."}}, "run_times": {"relaxation_and_ground_state": ["The learned potential PET-MAD, first guess at the structure, which DFT may not use (8 atoms): 12 s on 4 vCPUs (AMD EPYC).", "r²SCAN+rVV10 single point, 2 runs (8 atoms): 8 s (60 k-points) and 13 s (50 k-points, spin-polarised) on 4 vCPUs (AMD EPYC).", "r²SCAN+rVV10 relaxation (8 atoms, 50 k-points, 12 steps): 31 s on 4 vCPUs (AMD EPYC).", "r²SCAN+rVV10 relaxation (8 atoms, 196 k-points, 6 steps): 16 s on 16 vCPUs (AMD EPYC).", "r²SCAN+rVV10 single point with band energies, 2 runs (8 atoms, 112 k-points): 8 s (bands at 66 k-points) and 10 s (bands at 178 k-points) on 16 vCPUs (AMD EPYC).", "r²SCAN+rVV10 single point with band energies, 4 runs (8 atoms, 112 k-points): from 14 s (bands at 25 k-points) to 18 s (bands at 35 k-points) on 4 vCPUs (AMD EPYC), summing to 65 s.", "r²SCAN+rVV10+SOC single point with band energies (8 atoms, 60 k-points, bands at 16 k-points): 10 s on 16 vCPUs (AMD EPYC).", "Together these used 20 vCPU-minutes."]}}